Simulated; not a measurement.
{"formula": "LaNi2RuGa4", "space_group": "R-3m", "property": "plasma frequency and Fermi velocity", "method": {"name": "r²SCAN", "program": "The DFT code and BoltzTraP2 26.3.1", "known_error": "In our tests on 28 metals, its plasma frequencies missed the measured ones by 13% in the median and were mostly too high, most of all in the magnets Fe and FeSn, at 1.7 and 2.6 times the measured."}, "notes": ["BoltzTraP2 interpolated the bands from 512 irreducible k-points. The sums over the Fermi surface are at 300 K, without spin–orbit coupling. The plasma frequency is Drude's, unscreened. All electrons are taken to have one mean free path λ, which isn't calculated. Correlations that make electrons heavier are left out."], "structure": {"cell": {"a": 4.093, "c": 27.396}, "sites": [["La", "3a", 0, 0, 0], ["Ni", "6c", 0, 0, 0.228], ["Ru", "3b", 0, 0, 0.5], ["Ga", "6c", 0, 0, 0.1318], ["Ga", "6c", 0, 0, 0.4074]], "relaxed_in": "r²SCAN", "starting_structure": "a calculated one from the Alexandria database"}, "values": {"plasma_frequency_eV": 3.99, "rms_fermi_velocity_1e5_m_per_s": 4.6, "resistivity_times_mean_free_path_1e-16_ohm_m2": 15.1, "lowest_plasma_frequency_eV": 2.4, "highest_plasma_frequency_eV": 4.59, "resistivity_times_mean_free_path_along_best_axis_1e-16_ohm_m2": 11.6, "resistivity_times_mean_free_path_along_worst_axis_1e-16_ohm_m2": 37.7}, "ground_state": {"method": "r²SCAN", "program": "dft", "energy_above_hull_meV_per_atom": 67, "magnetic_order": "none"}, "notes_on_the_results": {"notes": ["The plasma frequency is 4.59 eV in the ab plane and 2.40 along c, with a root mean square of 3.99. On their own k-mesh, these sums have 0.48 states per eV and atom at the Fermi level.", "The resistivity times λ is 11.6 × 10⁻¹⁶ Ω m² in the ab plane and 37.7 along c, with a harmonic mean of 15.1."]}, "run_times": {"this_property": ["r²SCAN single point with band energies (8 atoms, 432 k-points, bands at 80 k-points): 17 s on 4 vCPUs (AMD EPYC).", "r²SCAN single point with band energies, 4 runs (8 atoms, 432 k-points): from 9 s (bands at 198 k-points) to 11 s (bands at 320 k-points) on 16 vCPUs (AMD EPYC), summing to 40 s.", "BoltzTraP2, band interpolation and Boltzmann transport, 3 runs (8 atoms, 4 bands): from 3 s (80 irreducible k-points) to 4 s (512 irreducible k-points) on 4 vCPUs (Intel Xeon), summing to 11 s.", "Together these used 13 vCPU-minutes."]}}